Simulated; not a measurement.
{"reaction": "[Co(H₂O)₆]²⁺ + CH₄N₂S ⇌ [Co(CH₄N₂S)(H₂O)₅]²⁺ + H₂O", "what": "Binding of CH₄N₂S, to give Co(II) with 1 × thiourea, at a net charge of +2", "ligand": {"name": "thiourea", "as_a_neutral_molecule": "CH₄N₂S", "SMILES_without_its_movable_protons,_and_with_its_donors_numbered": "NC(N)=[S:1]"}, "about": "An equilibrium in water at 25 °C and infinite dilution, of the sort that decides what wet etches, cleans and polishes dissolve and keep in solution. A complex here has one central atom, and is given in its lowest form found, with whatever number of bound waters that has. Ions and ligands are crossed to fill series, so many of these species would really precipitate, polymerise or react further, or form too slowly to be seen, and none of that is considered.", "series": ["Binding of CH₄N₂S, to give M(II) with 1 × thiourea, at a net charge of +2", "Binding of L, with a charge of 0, to give Co(II) with 1 × L, at a net charge of +2", "Binding of CH₄N₂S, to give Co(II) with n × thiourea, at a net charge of +2"], "method": {"solvent": "There are two models of the water, both inside a continuum. The fuller one gives each solute 12 explicit outer waters, beyond any that are bound to its centre. The other has no outer waters. The continuum has no hydrogen bonds, and hydrates small or highly charged ions too weakly, so without outer waters a reaction that neutralises charge is often too favourable by many powers of ten.", "structures": "The learned potential OrbMol-v2, with a cheap continuum and corrections from DFT, searched the number of bound waters, the donors, the protons' places, the shape and the conformation. The lowest forms were then relaxed in B3LYP-D4 by PySCF, in C-PCM water with SMD's radii, with def2-SVP on H to F, def2-TZVP on heavier atoms (less the main groups' f functions), and diffuse functions on N, chalcogens and halogens. They were ranked by their free energy in ωB97M-V, the main method, less 8 kJ/mol for each bound water, which is our estimate of its gain from outer waters. The lowest was given outer waters, as were any close second and any likely form with one or two more bound waters, which may last only among outer ones. The lowest of those was then taken, by that method and the potential's vibrations, or by DFT's own where those were in doubt. It's used in every method. The model with no outer waters uses the form from which that cluster was begun, which needn't be its own lowest. Except under its clusters, a species is described below as it is with no outer waters.", "outer_waters": "The learned potential searched about 250 arrangements of the outer waters on that form, and B3LYP-D4 relaxed the whole of the likeliest cluster in which the solute keeps its protons and ligands. Its vibrations are from one-sided differences of DFT's forces, less the potential's estimate of their anharmonic error. A solute X has the chemical potential of X(H₂O)₁₂, less that of (H₂O)₁₂ at a twelfth of the liquid's concentration. One minimum so stands for the liquid's many arrangements. Bound waters may come off as it relaxes, which leaves more than 12 outer ones, and those further ones are subtracted at water's own chemical potential. The solute's conformation isn't searched again among the waters, so it may keep an inner hydrogen bond that they would really open. A free ligand, or an ion with only water's ligands, usually has the mean of two or three independent searches. Any CCSD(T) value with outer waters is ωB97M-V's, plus what CCSD(T) changes in the reaction without them, in which each proton is for this counted as H₃O⁺ less H₂O. There is none if a species has another form among the waters.", "free_energies": "All methods share the terms for nuclear motion: a rigid rotor with B3LYP-D4's unscaled harmonic vibrations, from differences of its forces, with Grimme's free-rotor entropy for modes under about 100 cm⁻¹. Small imaginary wavenumbers, which waters' nearly free turns often give, count as real. The terms include the spin's multiplicity and the symmetry number, which for a complex and its clusters is that of its donors on the nearest ideal polyhedron, halved if it's chiral and its ligand isn't. A linear complex has the whole molecule's, if that is larger. Other forms, conformers and orbital degeneracy aren't counted. Solutes are at 1 mol/L, and water is the pure liquid.", "energies": "Final energies are single points by PySCF, in the def2-TZVPD basis with density fitting, in SMD's continuum of water at 25 °C, with SMD18's radii for Br and I and at least 2 Å for each metal. Elements past Kr have def2's scalar-relativistic core potentials, and there is no other relativity, no spin–orbit coupling and no counterpoise correction. The second continuum is C-PCM, with 1.2 times the van der Waals radii (1.32 Å for H, and at least 2.4 Å for metals) and no surface tensions. The values in a vacuum are on the same structures. There most ions with two or more negative charges don't bind their last electrons, which only the basis holds in. Open shells are unrestricted. Several fillings of the centre's open shell were tried where its levels lie close.", "water": "With outer waters, a water molecule's chemical potential is the step from (H₂O)₁₂ to (H₂O)₁₃, by the means of about 16 searches of each. Without them, it's that of one molecule in the continuum, at 55.34 mol/L.", "properties": "Charges, spins and Wiberg's bond orders are of ωB97M-V's orbitals in SMD, in intrinsic atomic orbitals that are built on the free atoms' Hartree–Fock orbitals. The frontier levels are that calculation's too, where the lowest empty one is often a diffuse state, and the dipole is about the centre of mass.", "tests": "Of 464 species that were searched again with twice the starts, 13 came out over 14 kJ/mol lower with outer waters, which is 2.5 powers of ten in a constant, and 13 as much higher. The largest fall was 25 kJ/mol. Of 925 searches of outer waters on ions that had several, 1 ended over 25 kJ/mol above their middle one, or the lower of two. Such a stray is left out, but wouldn't be noticed in a complex with a ligand, which nearly always has only one. In 189 reactions with no outer waters, ωB97M-V/def2-QZVPPD was 2.9 kJ/mol from the main method on average (4.2% of their free energies' mean size). In 189 reactions with no outer waters, ωB97M-V by Psi4 was 0.9 kJ/mol from the main method on average (1.3% of their free energies' mean size).", "runs": "The runs below include those on rival forms, whose warnings needn't apply to the forms that are used."}, "doubts": ["Some of these results are doubtful; see the notes after them."], "results": [{"model": "with 12 outer waters", "equation": "[Co(H₂O)₆]²⁺ + CH₄N₂S ⇌ [Co(CH₄N₂S)(H₂O)₅]²⁺ + H₂O", "known_error": "Against 553 binding constants that were measured, or follow from measured constants, ωB97M-V's values with 12 outer waters were 2.5 powers of ten off on average (50% of their mean size), with a mean error of +1.8. The other methods' average misses were: PBE0-D3(BJ) 3.3, r²SCAN-D4 2.9, CCSD(T) 2.5 (on 131). Between like-charged cases that differ only in the ion or the ligand, the 2741 changes were off by 67% of their measured mean size, and 92% of the 1754 of a power of ten or more had the right sign. Within one oxidation state, the 2708 changes were off by 67% of their measured mean size, and 92% of the 1736 of a power of ten or more had the right sign. The check of ωB97M-V, whose marks were 2 powers of ten, 50% and 85%, was missed. For the 270 with a ligand that we class, like this one, as binding by one donor, the mean error was +0.3, with a standard deviation of 1.9. For the 78 with this case's charges, the mean error was +2.4, with a standard deviation of 1.8. For the 52 with this ion, the mean error was +2.8, with a standard deviation of 2.4. Too few have this ligand to give an error for those.", "scatter": "Independent searches of one solute's outer waters scatter by about 6 kJ/mol, which here is a standard deviation of about 1.3 in the value.", "log₁₀ K of binding": {"ωB97M-V": 0.0, "PBE0-D3(BJ)": 0.1, "r²SCAN-D4": 0.1}, "agreement": "The 3 methods agree in sign, and span 0.1. They share the structures and the model of the water, whose errors aren't in that spread."}, {"model": "with no outer waters", "equation": "[Co(H₂O)₆]²⁺ + CH₄N₂S ⇌ [Co(CH₄N₂S)(H₂O)₅]²⁺ + H₂O", "known_error": "Against 553 binding constants that were measured, or follow from measured constants, ωB97M-V's values with no outer waters were 9.3 powers of ten off on average (185% of their mean size), with a mean error of +9.3. The other methods' average misses were: PBE0-D3(BJ) 10.0, r²SCAN-D4 10.1, LC-ωPBE-D3(BJ) 10.4, CCSD(T) 9.1 (on 188). Between like-charged cases that differ only in the ion or the ligand, the 2741 changes were off by 121% of their measured mean size, and 93% of the 1754 of a power of ten or more had the right sign. Within one oxidation state, the 2708 changes were off by 120% of their measured mean size, and 93% of the 1736 of a power of ten or more had the right sign. The check of ωB97M-V, whose marks were 2 powers of ten, 50% and 85%, was missed. For the 270 with a ligand that we class, like this one, as binding by one donor, the mean error was +6.9, with a standard deviation of 5.1. For the 78 with this case's charges, the mean error was +4.3, with a standard deviation of 3.5. For the 52 with this ion, the mean error was +7.8, with a standard deviation of 5.1. Too few have this ligand to give an error for those.", "log₁₀ K of binding": {"ωB97M-V": 0.0, "PBE0-D3(BJ)": 1.2, "r²SCAN-D4": 1.1, "LC-ωPBE-D3(BJ)": 1.6}, "agreement": "The 4 methods agree in sign, and span 1.6. They share the structures and the model of the water, whose errors aren't in that spread.", "in_another_continuum": {"ωB97M-V in C-PCM": -0.3}}], "free_energy's_parts_kJ_per_mol": {"ωB97M-V energy in a vacuum": -133.9, "ωB97M-V SMD solvation": 111.9, "B3LYP-D4 nuclear motion, with spin and symmetry": 21.8, "total with no outer waters": -0.2, "ωB97M-V change to the model with outer waters": 0.4, "total with 12 outer waters": 0.2}, "species": [{"species": "[Co(H₂O)₆]²⁺", "spin": "quartet", "spins_tried": ["quartet"], "ωB97M-V_⟨S²⟩": 3.754, "coordination_number": 6, "shape": "octahedral", "bonds_to_the_centre": [{"donor": "H₂O", "B3LYP-D4_lengths_Å": [2.112, 2.113, 2.113, 2.126, 2.126, 2.126], "ωB97M-V_bond_orders": [0.16, 0.16, 0.16, 0.16, 0.16, 0.16]}], "ωB97M-V_charges_e": {"Co": 1.44, "H₂O, on average": 0.09}, "ωB97M-V_spin_on_the_centre": 2.8, "most_positive_proton": {"on": "O", "ωB97M-V_charge_e": 0.436, "B3LYP-D4_bond_length_Å": 0.971}, "ωB97M-V_levels_eV": {"highest filled": -10.672, "lowest empty": 0.311}, "ωB97M-V_dipole_D": 8.37, "ωB97M-V_SMD_solvation_energy_kJ_per_mol": -928.8, "B3LYP-D4_zero_point_energy_kJ_per_mol": 384.8, "B3LYP-D4_symmetric_stretch_of_the_bonds_to_the_centre_cm⁻¹": 346, "symmetry_number": 24, "searched": {"relaxations by the learned potential": 396, "constitutions ranked by DFT": 13, "forms that DFT began to relax": 12}, "other_forms": [{"form": "[Co(H₂O)₅]²⁺", "spin": "quartet", "shape": "trigonal bipyramidal", "donors": {"H₂O": 5}, "free_energy_above_it_with_no_outer_waters_kJ_per_mol": {"ωB97M-V": 27.5, "PBE0-D3(BJ)": 23.6, "r²SCAN-D4": 29.8, "LC-ωPBE-D3(BJ)": 21.7}}], "its_clusters_with_outer_waters": [{"hydrogen_bonds_given_to_the_outer_waters": 12, "hydrogen_bonds_taken_from_them": 6, "ωB97M-V_charge_on_them_e": 0.52, "B3LYP-D4_bonds_to_the_centre_Å": {"H₂O": [2.138, 2.142, 2.143, 2.153, 2.156, 2.156]}, "ωB97M-V_chemical_potential_less_that_with_no_outer_waters_kJ_per_mol": -12.3}, {"hydrogen_bonds_given_to_the_outer_waters": 12, "hydrogen_bonds_taken_from_them": 3, "ωB97M-V_charge_on_them_e": 0.63, "B3LYP-D4_bonds_to_the_centre_Å": {"H₂O": [2.072, 2.134, 2.137, 2.148, 2.15, 2.172]}, "ωB97M-V_chemical_potential_less_that_with_no_outer_waters_kJ_per_mol": -23.4}, {"hydrogen_bonds_given_to_the_outer_waters": 12, "hydrogen_bonds_taken_from_them": 4, "ωB97M-V_charge_on_them_e": 0.59, "B3LYP-D4_bonds_to_the_centre_Å": {"H₂O": [2.073, 2.13, 2.151, 2.156, 2.162, 2.167]}, "ωB97M-V_chemical_potential_less_that_with_no_outer_waters_kJ_per_mol": -14.9}]}, {"species": "CH₄N₂S", "spin": "singlet", "most_positive_proton": {"on": "N", "ωB97M-V_charge_e": 0.351, "B3LYP-D4_bond_length_Å": 1.014}, "ωB97M-V_most_negative_donor's_charge_e": -0.47, "ωB97M-V_levels_eV": {"highest filled": -8.419, "lowest empty": 1.038}, "ωB97M-V_dipole_D": 8.15, "ωB97M-V_SMD_solvation_energy_kJ_per_mol": -62.2, "B3LYP-D4_zero_point_energy_kJ_per_mol": 157.9, "symmetry_number": 2, "searched": {"relaxations by the learned potential": 88, "constitutions ranked by DFT": 1, "forms that DFT began to relax": 2}, "its_clusters_with_outer_waters": [{"hydrogen_bonds_given_to_the_outer_waters": 1, "hydrogen_bonds_taken_from_them": 2, "ωB97M-V_charge_on_them_e": -0.07, "ωB97M-V_chemical_potential_less_that_with_no_outer_waters_kJ_per_mol": 8.3}, {"hydrogen_bonds_given_to_the_outer_waters": 2, "hydrogen_bonds_taken_from_them": 2, "ωB97M-V_charge_on_them_e": -0.05, "ωB97M-V_chemical_potential_less_that_with_no_outer_waters_kJ_per_mol": 14.5}, {"hydrogen_bonds_given_to_the_outer_waters": 3, "hydrogen_bonds_taken_from_them": 3, "ωB97M-V_charge_on_them_e": -0.05, "ωB97M-V_chemical_potential_less_that_with_no_outer_waters_kJ_per_mol": 12.9}]}, {"species": "[Co(CH₄N₂S)(H₂O)₅]²⁺", "spin": "quartet", "spins_tried": ["quartet"], "ωB97M-V_⟨S²⟩": 3.755, "coordination_number": 6, "shape": "octahedral", "opposite_each_other": ["H₂O and H₂O", "H₂O and H₂O", "H₂O and S of CH₄N₂S"], "bonds_to_the_centre": [{"donor": "S of CH₄N₂S", "B3LYP-D4_lengths_Å": [2.43], "ωB97M-V_bond_orders": [0.31]}, {"donor": "H₂O", "B3LYP-D4_lengths_Å": [2.133, 2.141, 2.146, 2.154, 2.158], "ωB97M-V_bond_orders": [0.16, 0.15, 0.15, 0.14, 0.14]}], "ωB97M-V_charges_e": {"Co": 1.38, "CH₄N₂S": 0.16, "H₂O, on average": 0.09}, "ωB97M-V_spin_on_the_centre": 2.78, "most_positive_proton": {"on": "O", "ωB97M-V_charge_e": 0.438, "B3LYP-D4_bond_length_Å": 0.972}, "ωB97M-V_levels_eV": {"highest filled": -9.205, "lowest empty": 0.367}, "ωB97M-V_dipole_D": 9.68, "ωB97M-V_SMD_solvation_energy_kJ_per_mol": -848.3, "B3LYP-D4_zero_point_energy_kJ_per_mol": 487.3, "symmetry_number": 4, "searched": {"relaxations by the learned potential": 132, "constitutions ranked by DFT": 7, "forms that DFT began to relax": 6}, "B3LYP-D4_harmonic_wavenumbers_cm⁻¹": "40 58 81 92 93 110 118 125 128 139 143 146 151 165 180 182 202 241 253 266 305 320 326 367 390 400 420 427 430 445 448 484 510 532 556 573 584 601 637 719 737 1063 1108 1394 1510 1573 1576 1582 1584 1594 1611 1618 3442 3542 3610 3675 3739 3749 3751 3752 3753 3816 3825 3826 3827 3828", "B3LYP-D4_atoms_Å": "Co 0.000 0.000 0.000; N 0.503 4.449 -1.268; C -0.005 3.346 -0.709; N -0.597 3.438 0.481; S 0.108 1.851 -1.570; H 0.410 5.360 -0.822; H 0.986 4.397 -2.159; H -0.656 4.331 0.966; H -1.054 2.622 0.891; O 1.563 -1.108 -0.958; O -0.131 -1.740 1.269; O 1.367 0.808 1.424; O -1.313 -1.022 -1.355; O -1.629 0.801 1.161; H 1.487 -1.234 -1.917; H 2.460 -0.766 -0.811; H -0.074 -1.581 2.225; H 0.543 -2.412 1.077; H 1.584 0.204 2.152; H 1.125 1.648 1.848; H -1.571 -1.912 -1.066; H -2.144 -0.568 -1.571; H -1.674 0.495 2.082; H -2.515 0.656 0.790", "its_clusters_with_outer_waters": [{"hydrogen_bonds_given_to_the_outer_waters": 11, "hydrogen_bonds_taken_from_them": 3, "ωB97M-V_charge_on_them_e": 0.51, "B3LYP-D4_bonds_to_the_centre_Å": {"S of CH₄N₂S": [2.456], "H₂O": [2.117, 2.134, 2.175, 2.181, 2.186]}, "ωB97M-V_chemical_potential_less_that_with_no_outer_waters_kJ_per_mol": -13.6}], "the_first_cluster's_B3LYP-D4_atoms_Å": "Co 0.000 0.000 0.000; N 1.187 4.436 -0.875; C 0.575 3.347 -0.397; N 0.145 3.366 0.868; S 0.362 1.972 -1.419; H 1.281 5.268 -0.286; H 1.566 4.437 -1.815; H 0.260 4.219 1.420; H -0.447 2.604 1.212; O 1.165 -1.276 -1.223; O -0.241 -1.810 1.201; O 1.626 0.543 1.348; O -1.639 -0.573 -1.310; O -1.356 0.959 1.341; H 1.001 -1.150 -2.184; H 2.128 -1.225 -1.044; H -0.597 -1.541 2.083; H 0.622 -2.253 1.388; H 1.625 0.125 2.250; H 1.700 1.498 1.503; H -1.934 -1.486 -1.055; H -2.409 0.002 -1.102; H -1.390 0.487 2.207; H -2.272 0.974 0.966; O -1.057 -0.644 3.521; H -1.635 -1.109 4.166; H -0.139 -0.668 3.866; O 0.981 6.150 1.519; H 1.761 6.375 2.048; H 0.402 6.926 1.590; O -4.584 -1.662 0.720; H -3.811 -2.211 0.458; H -4.676 -1.761 1.697; O -2.019 -5.348 -1.524; H -1.990 -6.128 -0.948; H -1.201 -5.401 -2.044; O -3.677 0.745 -0.010; H -4.379 1.393 -0.168; H -4.119 -0.100 0.288; O -2.299 -2.944 -0.204; H -1.518 -2.776 0.369; H -2.162 -3.817 -0.643; O 1.694 -0.809 3.698; H 2.392 -0.585 4.333; H 1.987 -1.634 3.245; O 2.241 -2.778 1.862; H 2.506 -3.710 1.892; H 2.857 -2.330 1.236; O -0.125 -0.947 -3.619; H -0.833 -0.721 -2.976; H -0.036 -0.169 -4.190; O -2.821 -1.974 5.177; H -2.551 -2.880 5.399; H -2.999 -1.550 6.032; O -5.010 -1.813 3.446; H -4.254 -1.913 4.067; H -5.625 -2.524 3.682; O 3.525 -1.054 0.128; H 4.452 -0.804 -0.004; H 3.087 -0.295 0.573"}], "notes_on_the_results": {"doubts": ["CH₄N₂S: In a cluster with outer waters: It has an imaginary wavenumber of 118i cm⁻¹, which was counted as real, so it may not be a minimum.", "[Co(CH₄N₂S)(H₂O)₅]²⁺: In a cluster with outer waters: It has an imaginary wavenumber of 132i cm⁻¹, which was counted as real, so it may not be a minimum."]}, "run_times": ["a search by a learned potential (OrbMol-v2, with a cheap continuum), with single points by B3LYP-D4 in C-PCM water in PySCF, 4 runs (3 to 22 atoms): 18 to 286 s each on 8 vCPUs (AMD EPYC).", "relaxation of the likeliest forms by B3LYP-D4 in C-PCM water, in PySCF, 2 runs (22 atoms): 819 to 1,046 s each on 8 vCPUs (AMD EPYC, Intel Xeon).", "a search by a learned potential (OrbMol-v2, with a cheap continuum), with single points and forces by B3LYP-D4 in C-PCM water in PySCF, 2 runs (22 to 27 atoms): 264 to 851 s each on 8 vCPUs (AMD EPYC).", "relaxation of the likeliest forms by B3LYP-D4 in C-PCM water, in PySCF, 2 runs (3 to 8 atoms): 17 to 31 s each on 4 vCPUs (AMD EPYC).", "vibrations by B3LYP-D4 in C-PCM water, in PySCF, 2 runs (3 to 8 atoms): 5 to 77 s each on 4 vCPUs (AMD EPYC).", "def2-TZVPD single points in PySCF, in four functionals in SMD water, and in ωB97M-V also in C-PCM and a vacuum, 9 runs (3 to 24 atoms): 11 to 992 s each on 4 vCPUs (AMD EPYC, Intel Xeon).", "vibrations by B3LYP-D4 in C-PCM water, in PySCF, 3 runs (16 to 24 atoms): 251 to 1,033 s each on 16 vCPUs (AMD EPYC, Intel Xeon).", "a search of outer waters by a learned potential (OrbMol-v2, with a cheap continuum), 7 runs (44 to 60 atoms): 689 to 1,078 s each on 32 vCPUs (AMD EPYC).", "relaxation with outer waters by B3LYP-D4 in C-PCM water, in PySCF, 6 runs (44 to 55 atoms): 279 to 1,806 s each on 16 vCPUs (AMD EPYC, Intel Xeon).", "vibrations with outer waters by B3LYP-D4 in C-PCM water, in PySCF, 16 runs (44 to 60 atoms): 1,259 to 4,216 s each on 32 vCPUs (AMD EPYC, Intel Xeon).", "def2-TZVPD single points in PySCF, in three functionals in SMD water, 6 runs (44 to 55 atoms): 556 to 1,709 s each on 16 vCPUs (AMD EPYC, Intel Xeon).", "relaxation of the likeliest forms by B3LYP-D4 in C-PCM water, in PySCF (27 atoms): 1,719 s on 16 vCPUs (AMD EPYC).", "relaxation with outer waters by B3LYP-D4 in C-PCM water, in PySCF (60 atoms): 1,525 s on 32 vCPUs (Intel Xeon).", "def2-TZVPD single points in PySCF, in three functionals in SMD water (60 atoms): 1,329 s on 32 vCPUs (AMD EPYC)."]}